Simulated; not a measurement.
{"step": "Si• + H₂ → Si–H + H", "site": "a dangling bond on Si, backed by three Si (a centre of the Pb family)", "place": "0.8 Å into the Si from interface 4, the lower (110) face of Si under SiO₂", "stack": "HfO₂/SiO₂ on Si(110)", "series": ["the step X• + H₂ → X–H + H (X is the site's own atom), at the dangling bonds in a stack of HfO₂/SiO₂ on Si(110)"], "model": "The clean cell has 290 atoms and is 10.9 × 11.5 Å in the plane. It repeats 15 Å of Si, 5 Å of amorphous SiO₂, 10 Å of amorphous HfO₂ and 5 Å of amorphous SiO₂, with no vacuum. The cell is a periodic stack of 15 Å of Si(110), at its own r²SCAN lattice in the plane, and 10 Å of amorphous HfO₂, of about 8.9 g/cm³, with 5 Å of amorphous SiO₂ between them on each side. The channel's two faces have 20 Si–O and 4 Si–H bonds. The film has just enough oxygen to close every shell. The learned potentials NEP89 and PET-MAD melted the film and cooled it over about 160 ps, with restraints that kept the faces' chosen bonds, the layers and a small dipole, and kept it from crystallising. It was chosen from several such quenches for a clean gap and a weak field in the channel, in r²SCAN. r²SCAN made and undid 24 defects in it, to let it settle, and relaxed its atoms and its period. A real interface has many local structures, and this is only one model.", "method": "Plane-wave PAW DFT in our DFT code, with waves that fade out about a cutoff of 510 eV and end at 561, the one k-point (¼, ¼, ¼) and 0.01 eV of Gaussian smearing. A model of springs sketched routes for this step, with its possible partners and the sides from which they meet. A learned potential followed those, and proposed 3 routes. The meta-GGA r²SCAN took a single point at each one's top, and relaxed the ends of each, with all atoms free in a fixed lattice. It ran a climbing-image nudged elastic band of five inner images on 2 of them, and the one with about the lowest top is given, with a preference for the named bonds and for low ends. That path dipped under an end, so it was run again from the dip. The screened hybrid HSE06 then relaxed that route's ends and band again. The values in the double range-separated hybrid HISS and the long-range corrected hybrid LC-ωPBE are single points on HSE06's structures. The values in r²SCAN+rVV10 and the GGA RPBE are single points on r²SCAN's structures. The periodic images of each stage's fitted dipole are removed by this study's own model of layered dielectrics. Every functional's start, top and end were solved with a search for lower electronic states. This is one step at one site of one model, and another mechanism can be lower. The energies have no vibrations, tunnelling or temperature.", "known_errors": "Against 10 measured activation energies of H₂'s reaction with dangling bonds and of the H's loss, with zero-point terms, HSE06 was 0.35 eV off on average (16% of their size). That missed our marks, but beat predicting no change between like cases. The others' mean misses were: HISS 0.36 eV (17%), r²SCAN 0.39 eV (18%). At the Si and Ge of a channel, its barriers counted from H₂ in the gas were on average 0.33 eV too low (21%), and its energies to free an H atom 0.48 eV too high (18%). Some of the measured barriers count from H₂ dissolved in the oxide, which could move that first error by 0.1 eV (6%) either way. Those are all in Si, SiGe, SiC or SiO₂, and no other material's, passivant's or step's energy was checked. In 162 cases drawn at random, a wider search from another seed found a top over 0.1 eV lower in r²SCAN for 11, by up to 1.05 eV (65% of its barrier). In 124 cases, VASP's r²SCAN barrier on the same structures differed by 0.01 eV on average (0.9%). A site alone was relaxed once from the clean stack's structure, with no search for lower forms. ", "notes": ["In HSE06 and r²SCAN the H that is given off ends bonded to Si8, and not as a free atom."], "conventions": "The reaction energy is the end's less the start's. Each is this route's own local minimum, with the reactants or the products side by side, and their lowest form can lie well under it. Atoms keep their numbers in the clean stack, but for added ones and the site's own H, which follow those, and z runs across the layers. Each near atom is given in one periodic image, so a bond may cross the cell's edge. An IAO charge is an atom's charge in our DFT code's intrinsic atomic orbitals.", "bonds_in_HSE06": {"broken": ["Si8–Si9", "H291–H292"], "formed": ["Si1–H291", "Si8–H292"]}, "barrier_eV": {"HSE06": 0.61, "HISS": 0.8, "LC-ωPBE": 0.93, "r²SCAN": 0.55, "r²SCAN+rVV10": 0.55, "RPBE": 0.49}, "reverse_barrier_eV": {"HSE06": 0.65, "HISS": 0.85, "LC-ωPBE": 1.03, "r²SCAN": 0.57, "r²SCAN+rVV10": 0.56, "RPBE": 0.49}, "reaction_energy_eV": {"HSE06": -0.04, "HISS": -0.05, "LC-ωPBE": -0.1, "r²SCAN": -0.03, "r²SCAN+rVV10": -0.02, "RPBE": 0.0}, "eV over the neutral dangling bond alone and H₂ in the gas": {"start": {"HSE06": 0.31, "HISS": 0.29, "LC-ωPBE": 0.33, "r²SCAN": 0.25, "r²SCAN+rVV10": 0.15, "RPBE": 0.53}, "top": {"HSE06": 0.93, "HISS": 1.09, "LC-ωPBE": 1.26, "r²SCAN": 0.79, "r²SCAN+rVV10": 0.69, "RPBE": 1.01}, "end": {"HSE06": 0.27, "HISS": 0.24, "LC-ωPBE": 0.23, "r²SCAN": 0.22, "r²SCAN+rVV10": 0.13, "RPBE": 0.53}}, "eV over the neutral passivated site alone and a free H atom": {"start": {"HSE06": -0.86, "HISS": -0.82, "LC-ωPBE": -0.71, "r²SCAN": -1.04, "r²SCAN+rVV10": -1.1, "RPBE": -0.87}, "top": {"HSE06": -0.25, "HISS": -0.02, "LC-ωPBE": 0.22, "r²SCAN": -0.49, "r²SCAN+rVV10": -0.55, "RPBE": -0.38}, "end": {"HSE06": -0.9, "HISS": -0.87, "LC-ωPBE": -0.8, "r²SCAN": -1.06, "r²SCAN+rVV10": -1.12, "RPBE": -0.87}}, "reaction_energy_between_the_separated_parts_eV": {"HSE06": 1.17, "HISS": 1.11, "LC-ωPBE": 1.04, "r²SCAN": 1.28, "r²SCAN+rVV10": 1.25, "RPBE": 1.39}, "agreement_of_the_functionals": {"spread_of_the_barrier": "0.44 eV, or 72% of HSE06's barrier", "all_give_the_reaction_energy_one_sign": true}, "paths": {"HSE06": {"distance_along_it_angstrom": [0.0, 0.85, 1.58, 2.67, 3.47, 4.02, 4.68], "uncorrected_energy_eV": [0.0, 0.04, 0.0, 0.13, 0.61, 0.12, -0.04], "lengths_angstrom": {"Si1–H291": [2.47, 2.95, 2.49, 2.23, 1.67, 1.48, 1.48], "Si8–Si9": [2.31, 2.31, 2.31, 2.3, 2.4, 2.62, 2.86], "Si8–H292": [2.98, 3.24, 3.04, 2.41, 1.79, 1.49, 1.49], "H291–H292": [0.75, 0.74, 0.75, 0.76, 1.06, 1.65, 1.87]}}, "r²SCAN": {"distance_along_it_angstrom": [0.0, 0.55, 1.3, 1.87, 2.3, 2.76, 3.1], "uncorrected_energy_eV": [0.0, 0.04, 0.22, 0.55, 0.19, 0.01, -0.03], "lengths_angstrom": {"Si1–H291": [2.45, 2.35, 2.11, 1.7, 1.5, 1.48, 1.48], "Si8–Si9": [2.31, 2.31, 2.31, 2.41, 2.57, 2.73, 2.85], "Si8–H292": [2.99, 2.65, 2.26, 1.79, 1.51, 1.49, 1.49], "H291–H292": [0.75, 0.75, 0.77, 1.03, 1.54, 1.82, 1.88]}}}, "hydrogen's_vibrations_in_r²SCAN": {"moving_atoms_with_all_others_held": ["H291", "H292"], "harmonic_modes_per_cm": {"start": [236, 294, 324, 381, 522, 4243], "top": ["924i", 541, 711, 834, 1002, 1314], "end": [597, 630, 739, 834, 2153, 2195], "H₂ in the gas": [4437]}, "zero_point_energy_to_add_eV": {"barrier": {"H": -0.099, "D": -0.07}, "top_over_H₂_in_the_gas": {"H": 0.0, "D": 0.0}, "reverse_barrier": {"H": -0.17, "D": -0.12}, "reaction_energy": {"H": 0.071, "D": 0.05}}}, "rates": {"about": "Estimates as (kT/h) exp(−barrier/kT), with any zero-point term above, and with no entropy or tunnelling. They are for atoms that already lie as at that end, so the supply of a reactant isn't in them. A barrier under 0.15 eV has none, nor has a path with no top between its ends, or an end that is held or that lies over a dip. The isotope ratio is from the harmonic partition functions of the modes above. An error of 0.1 eV is a factor of 18 at 125 °C, and of 6 at 400 °C.", "forward at 125 °C": {"log10_per_second": {"HSE06": 6.5, "HISS": 4.0, "LC-ωPBE": 2.4, "r²SCAN": 7.2, "r²SCAN+rVV10": 7.2, "RPBE": 8.0}, "spread_in_decades": 5.6, "rate_over_that_with_D_for_every_moving_H": 4.2}, "forward at 400 °C": {"log10_per_second": {"HSE06": 9.3, "HISS": 7.9, "LC-ωPBE": 6.9, "r²SCAN": 9.8, "r²SCAN+rVV10": 9.8, "RPBE": 10.2}, "spread_in_decades": 3.3, "rate_over_that_with_D_for_every_moving_H": 2.8}, "reverse at 125 °C": {"log10_per_second": {"HSE06": 6.8, "HISS": 4.3, "LC-ωPBE": 2.0, "r²SCAN": 7.9, "r²SCAN+rVV10": 8.0, "RPBE": 8.9}, "spread_in_decades": 6.9, "rate_over_that_with_D_for_every_moving_H": 4.4}, "reverse at 400 °C": {"log10_per_second": {"HSE06": 9.6, "HISS": 8.1, "LC-ωPBE": 6.7, "r²SCAN": 10.2, "r²SCAN+rVV10": 10.2, "RPBE": 10.8}, "spread_in_decades": 4.1, "rate_over_that_with_D_for_every_moving_H": 2.4}}, "electrons_in_HSE06": {"gap of Si, eV": 1.13, "start": {"iao_charges": {"H291": -0.04, "H292": 0.04, "Si1": -0.11}, "hirshfeld_spins": {"Si1": 0.49}, "localised orbitals over the valence edge of Si": [{"eV": 0.13, "spin": "up", "filling": 1.0, "largest_shares": {"Si1": 0.35, "H291": 0.06}}, {"eV": 1.47, "spin": "down", "filling": 0.0, "largest_shares": {"Si1": 0.25, "H291": 0.04, "Si14": 0.04}}]}, "top": {"iao_charges": {"H291": -0.01, "H292": -0.04, "Si1": -0.03}, "hirshfeld_spins": {"Si1": 0.19, "H292": 0.13, "Si8": 0.09, "Si9": 0.08}, "localised orbitals over the valence edge of Si": [{"eV": 0.04, "spin": "up", "filling": 1.0, "largest_shares": {"H292": 0.11, "Si9": 0.1, "Si1": 0.1, "Si8": 0.07}}, {"eV": 0.95, "spin": "down", "filling": 0.0, "largest_shares": {"H292": 0.15, "Si1": 0.12, "Si9": 0.07, "H291": 0.07}}]}, "end": {"iao_charges": {"H291": -0.06, "H292": -0.12, "Si1": 0.01}, "hirshfeld_spins": {"Si9": 0.38, "Si8": 0.1}, "localised orbitals over the valence edge of Si": [{"eV": 0.01, "spin": "up", "filling": 1.0, "largest_shares": {"Si9": 0.31, "Si8": 0.07, "Si19": 0.05, "Si7": 0.05}}]}}, "ends_in_HSE06": {"start": [{"atom": "H291", "bonds_angstrom": {"H292": 0.748}}, {"atom": "H292", "bonds_angstrom": {"H291": 0.748}}, {"atom": "Si1", "bonds_angstrom": {"Si18": 2.287, "Si5": 2.299, "Si2": 2.31}, "bond_angles_degrees": [110.5, 118.1, 118.6]}], "end": [{"atom": "H291", "bonds_angstrom": {"Si1": 1.479}}, {"atom": "H292", "bonds_angstrom": {"Si8": 1.485}}, {"atom": "Si1", "bonds_angstrom": {"H291": 1.479, "Si5": 2.317, "Si18": 2.319, "Si2": 2.322}, "bond_angles_degrees": [102.4, 103.0, 109.3, 110.6, 114.9, 115.2]}]}, "near_atoms_in_HSE06_angstrom": {"start": {"H292": [0.21, 0.16, -1.37], "H291": [0.67, 0.37, -0.83], "Si8": [-1.49, -1.36, 0.55], "O116": [-0.86, -1.85, -0.92], "Si1": [2.57, 0.62, 0.73], "Si20": [-0.13, -1.29, 2.44], "Si18": [1.11, 0.68, 2.48], "O119": [-0.55, 2.75, -0.96], "Si7": [-2.8, 0.57, 0.38], "Si11": [-1.57, 2.64, 0.32], "O111": [1.42, -3.0, -0.58], "Si289": [0.01, -3.15, -1.33], "O168": [1.78, 2.37, -2.09], "O208": [0.46, -0.16, -3.74], "Si141": [0.67, 3.47, -1.73], "Si2": [3.91, -1.25, 0.49], "Si9": [-3.09, -3.02, 0.57], "O148": [3.05, 0.42, -3.15], "Si5": [3.76, 2.53, 0.23], "Si235": [3.24, 1.96, -2.62], "Si165": [2.02, -0.35, -4.12], "O113": [4.25, 2.19, -1.35], "O110": [4.78, -1.15, -0.91]}, "top, those over 0.1 Å from the start": {"H292": [0.0, 0.0, 0.0], "H291": [1.0, 0.29, -0.19], "Si8": [-1.3, -1.16, 0.4], "O116": [-0.9, -1.88, -1.07], "Si1": [2.41, 0.59, 0.65], "Si9": [-2.98, -2.87, 0.57]}, "end, those over 0.1 Å from the start": {"H292": [-0.07, 0.08, -0.25], "H291": [1.73, 0.45, -0.63], "Si8": [-1.06, -0.9, 0.27], "O116": [-1.05, -2.02, -0.97], "Si1": [2.52, 0.59, 0.61], "O111": [1.36, -2.89, -0.59], "Si9": [-3.0, -2.98, 0.56]}}, "other_routes_in_r²SCAN": ["It came to the given one's energies again."], "run_times": ["r²SCAN relaxation in our DFT code (290 atoms): 198 s on 16 vCPUs (AMD EPYC).", "r²SCAN single point with a search for lower states in our DFT code, 5 runs (289 to 291 atoms): 184 to 602 s each on 32 vCPUs (AMD EPYC, Intel Xeon).", "sketches of the reaction's routes from a model of springs, 2 runs: 6 to 7 s each on 2 vCPUs (AMD EPYC).", "searches for saddles and their ends with a learned potential, and not DFT, 2 runs (291 atoms): 77 to 110 s each on one shared H100.", "r²SCAN single point in our DFT code, 9 runs (291 atoms): 160 to 423 s each on 16 vCPUs (AMD EPYC, Intel Xeon).", "r²SCAN relaxation of a reaction's end in our DFT code, 21 runs (289 to 291 atoms): 410 to 2,079 s each on 16 vCPUs (AMD EPYC, AMD EPYC 9755, Intel Xeon, Intel Xeon 6975P-C).", "r²SCAN elastic band in our DFT code, 5 runs (291 atoms): 2,081 to 8,310 s each on 32 vCPUs (AMD EPYC, Intel Xeon).", "HSE06 relaxation in our DFT code (290 atoms): 464 s on 32 vCPUs (AMD EPYC).", "HSE06 single point with a search for lower states in our DFT code (290 atoms): 86 s on one H200.", "HSE06 relaxation of a reaction's end in our DFT code, 3 runs (289 to 291 atoms): 37 to 46 s each on one H100.", "HSE06 elastic band in our DFT code (291 atoms): 411 s on one H100.", "HSE06 single point with a search for lower states in our DFT code, 4 runs (289 to 291 atoms): 60 to 88 s each on one H100.", "HISS single point with a search for lower states in our DFT code, 4 runs (289 to 291 atoms): 78 to 109 s each on one H100.", "HISS single point with a search for lower states in our DFT code (290 atoms): 100 s on one H200.", "RPBE single point with a search for lower states in our DFT code, 5 runs (289 to 291 atoms): 107 to 325 s each on 32 vCPUs (AMD EPYC, Intel Xeon).", "r²SCAN+rVV10 single point with a search for lower states in our DFT code, 5 runs (289 to 291 atoms): 116 to 309 s each on 32 vCPUs (AMD EPYC, Intel Xeon).", "LC-ωPBE single point with a search for lower states in our DFT code, 4 runs (289 to 291 atoms): 149 to 185 s each on one H100.", "LC-ωPBE single point with a search for lower states in our DFT code (290 atoms): 151 s on one H200.", "r²SCAN displacements of hydrogen in our DFT code, 3 runs (291 atoms): 1,136 to 1,522 s each on 16 vCPUs (AMD EPYC).", "search of the reaction's routes with the learned potential PET-MAD (291 atoms): 794 s on 16 vCPUs (AMD EPYC)."]}